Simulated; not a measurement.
{"formula": "Ge", "space_group": "Fd-3m", "property": "point defect", "of": {"defect": "interstitial Ni"}, "method": {"name": "DD-RSH-CAM supercell at one k-point, with the atoms relaxed from where r²SCAN left them after a search in PBEsol, and corrected for its size, with r²SCAN's changes of energy in a larger supercell of 128 atoms", "program": "VASP 6.6.1, with our DFT code for the band gap and the permittivities, and pydefect 0.10.1 for the correction", "known_error": "Only four levels of V to Ni in semiconductors were checked, which were 0.5 eV from measured ones on average and up to 1.2; those tests had no larger supercell and no relaxation in the hybrid. This method failed a later check on impurities in Ge, which was that check's only host with a gap under 1 eV. It missed 3 of 7 measured levels, and we allowed at most a fifth. With each missed one put at a band edge, it was off by 30% of the gap on average, and a guess of mid-gap by 38%. That leaves out 23 more, which it hadn't settled or hadn't been run for."}, "notes": ["VASP then relaxed the perfect cell and five of the defect's structures in DD-RSH-CAM, on the same lattice. The perfect cell's atoms hardly moved. The valence-band top is the perfect cell's highest level, moved by r²SCAN's step from its k-point to the true top, and the gap of 0.7 eV is DD-RSH-CAM's by our DFT code. DD-RSH-CAM's share of exact exchange falls from 100% at short range to 6% at long range, which is the inverse of the crystal's electronic permittivity, and is half way between at 0.4 Å.", "Where Ni has a partly filled d or f shell, its levels are less sure, since its starting structures and spins come from semilocal functionals, and a hybrid too can misplace such a shell.", "Only its likeliest places were calculated, so a lower one may have been missed. Only the nearest neighbours are listed, so longer bonds may be left out."], "caution": "Some of these results are doubtful; see the notes after them.", "structure": {"origin_choice": 2, "cell": {"a": 5.673}, "sites": [["Ge", "8a", 0.125, 0.125, 0.125]], "relaxed_in": "r²SCAN", "starting_structure": "a measured one from the Crystallography Open Database"}, "values": {"host_band_gap_eV": 0.69, "stable_charges": [1, 0], "further_charges_may_be_stable": true, "transition_levels": [{"charges": "+1/0", "above_valence_band_eV": null, "below_conduction_band_eV": null}]}, "ground_state": {"method": "r²SCAN", "program": "our DFT code", "energy_above_hull_meV_per_atom": 0, "magnetic_order": "none"}, "notes_on_the_results": {"notes": ["Charges from +4 to 0 were calculated, in a supercell of 54 atoms whose images lie 12.0 Å apart. There, at one mean-value k-point, away from Γ, VASP relaxed 18 defect structures with PBEsol, and then, with r²SCAN, the best at each charge that the defect held. A relaxation stops, often at its first step in the second functional, once it is predicted to gain under 4 meV more in the first or 8 meV in the second, and that gain is counted. One that runs out of steps may have up to 50 meV left. The size correction (after Kumagai and Oba) uses a static permittivity of 17.5. Across a direct gap of only 0.37 eV that permittivity may be too large, and so the correction too small.", "With r²SCAN, VASP also relaxed the states that are stable or nearly so in a larger supercell, of 128 atoms whose images lie 16.0 Å apart, and corrected them likewise. That changed their energies by +0.01 eV at +2 and −0.06 eV at 0. DD-RSH-CAM wasn't run in that cell, and its energies at those charges are given the same changes.", "As the Fermi level rises through the gap, the defect's charge goes from +1 to 0. (+1/0) isn't settled: at a charge of 0, a further electron may well be held like the one before it, but this method can't show by how much. It isn't known whether the defect can turn negative.", "Counting from the valence-band top, the study from r²SCAN's energies, in HSE06's gap of 0.8 eV, has no level in the gap.", "At a charge of +1, with one unpaired electron and 87% of the atoms' spin on one Ni, it has 6 Ge at 2.42 to 2.47 Å.", "In DD-RSH-CAM some of the charge is in a band at a charge of +3, so that state is left out.", "The defect's own relaxation in DD-RSH-CAM gained 0.12 eV at +4, 0.02 eV at +2, 0.11 eV at +1 and 0.01 eV at 0.", "These further numbers aren't settled. By DD-RSH-CAM's own states, at +4, +3, +2, +1 and 0, (+1/0) lies 0.53 eV inside the conduction band.", "The functionals r²SCAN, HSE06 and DD-RSH-CAM disagree on whether this defect can turn positive (a donor level): in r²SCAN it is stable at a charge of 0; in HSE06 and DD-RSH-CAM at +1 and 0. A level counts here however deep it is, and needn't dope the crystal. In r²SCAN a state at a disputed charge isn't counted, so that difference may not be real. Further charges may be stable in each. No level has a value in two of them. These results aren't independent: each hybrid starts from r²SCAN's structures and spins and tries no other charge, and r²SCAN takes HSE06's band edges.", "Across a series of dopants between the atoms in this crystal, r²SCAN, HSE06 and DD-RSH-CAM mostly agree on the trend of the levels that all three give as values. Among 8 dopants, 22 pairs of those levels have the same charges and lie at least 5% of the gap apart in some functional, and all three put 20 of these pairs in the same order. That leaves out any level that one of them doesn't settle, on which they may agree less. On whether a dopant can turn positive, negative, both or neither anywhere in the gap, they agree for 12 of the 14 whose stable charges all three give.", "The remaining notes are on the crystal's structure and ground state.", "In r²SCAN, a gap as narrow as this crystal's is often half the real one, or less."]}, "run_times": {"this_property": ["Our DFT code, r²SCAN DFPT permittivity and Born charges with their ground state (2 atoms, 9×9×9 k-mesh, further k-points of its own for the field's response): 17 s on 4 vCPUs (Intel Xeon).", "Our DFT code, RPA@r²SCAN dielectric matrix at one q-point with its ground state (2 atoms, 2×2×2 k-mesh, 410 empty bands, 150 eV screening cutoff): 4 s on 4 vCPUs (Intel Xeon).", "Our DFT code, DD-RSH-CAM single point (2 atoms, 7×7×7 k-mesh): 5 s on 16 vCPUs (AMD EPYC).", "Our DFT code, DD-RSH-CAM's screened stand-in single point with band energies (2 atoms, 7×7×7 k-mesh, bands at 3 k-points): 13 s on 16 vCPUs (AMD EPYC).", "Our DFT code, r²SCAN single point (2 atoms, 6×6×6 k-mesh): 4 s on 4 vCPUs (Intel Xeon).", "Our DFT code, HSE06 single point with band energies (2 atoms, 7×7×7 k-mesh, bands at 3 k-points): 10 s on 16 vCPUs (AMD EPYC).", "Our DFT code, r²SCAN single point with band energies (2 atoms, 7×7×7 k-mesh, bands at 4 k-points): 5 s on 4 vCPUs (Intel Xeon).", "Our DFT code, r²SCAN DFPT Γ-point phonons, permittivity and Born charges with their ground state (2 atoms, 9×9×9 k-mesh, further k-points of its own for the field's response): 20 s on 4 vCPUs (Intel Xeon).", "pydefect, finite-size charge corrections, 25 runs: 2 to 4 s each on 4 vCPUs, summing to 73 s.", "Its runs, timed or not, include those on the perfect crystal, and the semilocal search for the defect's structures."]}}